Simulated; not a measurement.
{"formula": "ErPO4", "space_group": "I4_1/amd", "property": "the electronic and static permittivities, Born charges and optical vibrations at Γ", "method": {"name": "the dielectric response, starting from the crystal as relaxed in r²SCAN", "program": "our DFT code", "run_in": "r²SCAN", "as_run": ["Our DFT code calculated the response to a field and the vibrations at Γ by perturbation theory in r²SCAN, for the relaxed crystal."], "by_quantity": ["birefringence: r²SCAN, of the electrons alone, at long wavelengths; in size", "refractive index: r²SCAN, of the electrons alone, at long wavelengths"], "in_general": "Perturbation theory gives the electronic permittivity and, except in most magnets, the Born charges. Where it can't take the ground state's functional, another stands in. Harmonic vibrations give the ions' part. Against measurements, r²SCAN's electronic permittivity was typically 5% off (HSE06's 2%), at worst 31% high or 66% low, and the top frequency 3%. Across 120 crystals, r²SCAN's static permittivity was typically 4% off below 20, and 21% above. Our DFT code gives the electrons' response and force constants. A repeat uses VASP. Our own scripts take slopes where runs give only forces or Berry phases, impose symmetry and sum rules, find the modes, and apply Gonze and Lee's formulas.", "caveats": ["Our PAW files hold the 4f electrons of Er in the core, as those of a trivalent ion, so its 4f moments and levels are left out unless a method treats that shell by name."]}, "notes": ["Our DFT code calculated the response to a field and the vibrations at Γ by perturbation theory in r²SCAN, for the relaxed crystal."], "structure": {"origin_choice": 2, "cell": {"a": 6.835, "c": 5.971}, "sites": [["Er", "4a", 0, 0.75, 0.125], ["P", "4b", 0, 0.25, 0.375], ["O", "16h", 0, 0.0741, 0.2138]], "relaxed_in": "r²SCAN", "starting_structure": "a measured one from the Crystallography Open Database"}, "values": {"electronic_permittivity": 3.12, "static_permittivity": 8.4, "refractive_index": 1.766, "birefringence": 0.095, "lowest_optical_vibration_at_Γ_in_cm⁻¹": 119, "highest_vibration_at_Γ_without_the_longitudinal_shift_in_cm⁻¹": 1065, "highest_vibration_at_Γ_with_the_longitudinal_shift_in_cm⁻¹": 1191}, "notes_on_the_results": {"notes": ["Electronic permittivity ε∞, with the ions held: 3.01 in the plane of a and b and 3.35 along c, with a mean of 3.12. Well below the gap and above the vibrations, the mean gives a refractive index of 1.766, and the birefringence is 0.095, with the higher index for a field along c.", "Born charges in e, as means over directions: Er +3.91, P +3.72 (principal values +3.40, +3.40 and +4.37), O −1.91 (principal values −2.89, −1.79 and −1.05).", "Static permittivity, with the ions free and the cell held: 8.05 in the plane of a and b and 9.24 along c, with a mean of 8.45. Of the 5.33 that the ions add to the mean, 2.53 comes from the vibration at 203 cm⁻¹ (kinetic energy 49% O, 35% Er and 17% P), 1.58 from that at 267 cm⁻¹ (55% O, 35% Er and 10% P) and 0.52 from that at 992 cm⁻¹ (59% O and 41% P). The polar vibrations' mean frequency, weighted by what each adds and taken over inverse squares, is 248 cm⁻¹.", "Optical vibrations at Γ, without the longitudinal shift, run from 119 to 1065 cm⁻¹, and number 33. The lowest one's kinetic energy is 100% O, and the highest one's 61% O and 39% P. With the field that a long polar wave brings, the highest frequency in any direction is 1191 cm⁻¹, and that vibration's kinetic energy is 53% O and 47% P."]}, "run_times": {"this_calculation": ["Our DFT code, r²SCAN DFPT Γ-point phonons, permittivity and Born charges with their ground state (12 atoms, 4×4×4 k-mesh): 47 s on 16 vCPUs (AMD EPYC)."]}}